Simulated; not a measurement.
{"formula": "K4Pa3UTe8", "space_group": "R-3m", "property": "electric field gradients and quadrupole couplings", "method": {"name": "r²SCAN+rVV10", "program": "dft", "known_error": "In our tests on 74 crystals, none a known magnet or with a U, 83 quadrupole couplings lay typically 10% from the measured ones, but small ones can be far off, and in four salts with nearly degenerate d orbitals Fe's Mössbauer splittings were mostly 1.6 to 3 times too large."}, "notes": ["The gradients are for atoms at rest. Vzz is the tensor's principal value of largest size. A coupling is the size of eQVzz/h, for the isotope's tabulated quadrupole moment Q (Stone, IAEA, INDC(NDS)-0833, 2021). A site's number counts its element's sites in the structure's order.", "Spin–orbit coupling is left out, which can move the gradients at and beside Pa, U and Te. In our tests it moved some heavy elements' by next to nothing, and Bi's in Bi₂Se₃ by over half.", "The gradients are those of the magnetic state, whose order, uneven filling of the orbitals or slight distortion can give a site a gradient or an asymmetry that the structure's symmetry forbids. Where it makes a site's atoms differ, the largest is given. An NQR line leaves out the hyperfine field of that order, which would split it.", "The remaining notes are on the crystal's structure and ground state.", "Few compounds of Pa have been made, so a missing competing phase is likelier than usual.", "A partly filled 5f shell has several states in r²SCAN, and a calculation can end in one that is up to 0.1 eV per atom above the lowest, with another gap and another ranking of the magnetic orders. In our tests, r²SCAN's volumes for metals with moments on uranium, plutonium or americium ran from 6% too small to 15% too large.", "The ground state's moments on protactinium and uranium are the spins alone, without the orbital moments that spin–orbit coupling brings. The real moments on protactinium and uranium, and their order, may be quite different, and in many such metals they vanish.", "DFT can miss strong correlation in the 5f bands of protactinium and uranium, so the real states at the Fermi level may be quite different.", "r²SCAN+rVV10 can give a metal moments that are too large, or that the real one lacks, and can choose the wrong order."], "caution": "Some of these results are doubtful; see the notes after them.", "structure": {"cell": {"a": 8.886, "c": 24.902}, "sites": [["K", "3a", 0, 0, 0], ["K", "9e", 0.5, 0, 0], ["Pa", "9d", 0.5, 0, 0.5], ["U", "3b", 0, 0, 0.5], ["Te", "6c", 0, 0, 0.2402], ["Te", "18h", 0.1659, 0.8341, 0.0933]], "relaxed_in": "r²SCAN+rVV10", "starting_structure": "a calculated one from the Alexandria database"}, "values": {"sites": {"K1": {"Vzz_1e21_V_per_m2": -0.96, "asymmetry": 0.0, "Vzz_axis": "along c", "isotope": "39K", "quadrupole_coupling_size_MHz": 1.39, "highest_NQR_line_MHz": 0.697}, "K2": {"Vzz_1e21_V_per_m2": -0.87, "asymmetry": 0.2, "Vzz_axis": "at 43° to its shortest bond (to Te)", "isotope": "39K", "quadrupole_coupling_size_MHz": 1.27, "highest_NQR_line_MHz": 0.639}, "Pa": {"Vzz_1e21_V_per_m2": null}, "U": {"Vzz_1e21_V_per_m2": null}, "Te1": {"Vzz_1e21_V_per_m2": -1.19, "asymmetry": 0.0}, "Te2": {"Vzz_1e21_V_per_m2": -1.94, "asymmetry": 0.32}}}, "ground_state": {"method": "r²SCAN+rVV10", "program": "dft", "energy_above_hull_meV_per_atom": 8, "magnetic_order": "antiferromagnetic"}, "notes_on_the_results": {"notes": ["In 10²¹ V/m², Vzz comes out as −11.7 (asymmetry 0.42) at Pa and −0.52 (asymmetry 0.00) at U. That isn't given as a value, since the f shell may be partly filled, and this calculation can't be relied on for which of its orbitals are filled.", "At Te1 and Te2, a coarser mesh of k-points may change the gradient by up to a quarter, or by 0.04 × 10²¹ V/m² where it is small.", "The remaining notes are on the crystal's structure and ground state.", "The ground state's bands, in r²SCAN+rVV10, touch or overlap only slightly, and that functional can close a real gap.", "Spin–orbit coupling takes the ground state's density of states at the Fermi level from 0.16 to 0.27 per eV per atom."]}, "run_times": {"this_property": ["r²SCAN+rVV10 single point with electric field gradients, 2 runs (32 atoms, spin-polarised): 4.2 min (108 k-points) and 33 min (50 k-points) on 16 vCPUs."]}}